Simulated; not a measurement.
{"formula": "Ca3Zn4Ga2", "space_group": "C2/m", "property": "relaxed structure and formation energy", "method": {"name": "r²SCAN", "program": "dft", "known_error": "On alloys and other crystals with few anions or none in our tests, it missed measured formation enthalpies by 0.05 eV per atom and volumes by 1.5% on average. Its competing phases and elements may have used any of our builds. Put on one zero, their energies agreed within 0.13 meV per atom in nine of ten, but about one magnetic run in fifty ended in another state."}, "notes": ["The hull is built from a list of measured and predicted phases of these elements, in the same method. Most of those were relaxed by a learned potential and then loosely by DFT, which in a few left the potential's cell as it was.", "The states at the Fermi level are averaged over about 0.1 eV.", "A label such as Ca1 counts that element's sites, in the structure's order.", "The formation energy is relative to fcc Ca, hcp Zn and α-Ga.", "Our list of phases has no other structure of this formula, so none was compared."], "structure": {"cell": {"a": 10.663, "b": 4.463, "c": 8.581, "beta": 111.15}, "sites": [["Ca", "2a", 0, 0, 0], ["Ca", "4i", 0.3391, 0, 0.3303], ["Zn", "4i", 0.0672, 0, 0.398], ["Zn", "4i", 0.2816, 0, 0.9464], ["Ga", "4i", 0.382, 0, 0.7162]], "relaxed_in": "r²SCAN", "before_relaxation": {"source": "a calculated one from the Alexandria database", "space_group": "C2/m", "cell": {"a": 10.695, "b": 4.532, "c": 8.676, "beta": 112.42}, "sites": [["Ca", "2a", 0, 0, 0], ["Ca", "4i", 0.3414, 0, 0.328], ["Zn", "4i", 0.0713, 0, 0.4029], ["Zn", "4i", 0.2811, 0, 0.9457], ["Ga", "4i", 0.3768, 0, 0.7117]]}}, "values": {"formation_energy_eV_per_atom": -0.413, "energy_above_hull_meV_per_atom": 21, "cohesive_energy_eV_per_atom": 2.39, "band_gap_eV": 0.0, "states_at_fermi_level_per_eV_per_atom": 0.4, "unenhanced_sommerfeld_coefficient_mJ_per_K2_per_mol_of_atoms": 0.94, "density_g_per_cm3": 4.55, "volume_Å3_per_atom": 21.16, "magnetic_order": "none", "dimensions_of_bonding": 3, "is_polar": false, "nearest_neighbours_Å": {"Zn–Ga": 2.56, "Ca–Zn": 3.12}, "neighbours": {"Ca1": "8 Zn (4 at 3.14, 2 at 3.20 and 2 at 3.23 Å), 4 Ga at 3.21 Å and 2 Ca at 3.70 Å", "Ca2": "8 Zn at 3.12 to 3.20 Å, 4 Ga (1 at 3.14, 2 at 3.17 and 1 at 3.18 Å) and 2 Ca at 3.61 and 3.70 Å", "Zn1": "2 Ga at 2.57 Å, 1 Zn at 2.63 Å and 6 Ca at 3.12 to 3.23 Å", "Zn2": "1 Ga at 2.56 Å, 2 Zn at 2.59 Å and 6 Ca at 3.13 to 3.20 Å", "Ga": "3 Zn (1 at 2.56 and 2 at 2.57 Å) and 6 Ca at 3.14 to 3.21 Å"}, "lowest_mixture_of_other_formulas": [{"formula": "Ca2Zn3Ga", "space_group": "Cm", "share_of_atoms": 0.667, "formation_energy_eV_per_atom": -0.406, "structure_is_from": "the Materials Project"}, {"formula": "CaZnGa", "space_group": "Imm2", "share_of_atoms": 0.333, "formation_energy_eV_per_atom": -0.49, "structure_is_from": "our own calculations"}], "energy_above_that_mixture_meV_per_atom": 21}, "notes_on_the_results": {"notes": ["DFT reaches this structure both by itself and after a learned potential has taken the relaxation's first steps. No distortion of lower symmetry was looked for, except any that an order of spins or orbitals brings, so the crystal may be unstable against one.", "No lower state came from starting with parallel spins."]}, "run_times": {"relaxation_and_ground_state": ["The learned potential PET-MAD, first guess at the structure, which DFT may not use (9 atoms): 11 s on 4 vCPUs (AMD EPYC).", "r²SCAN single point, 3 runs (9 atoms): from 10 s (192 k-points, light settings) to 19 s (64 k-points, spin-polarised) on 4 vCPUs (AMD EPYC), summing to 40 s.", "r²SCAN single point, 3 runs (9 atoms): from 7 s (192 k-points, spin-polarised, light settings) to 10 s (480 k-points) on 16 vCPUs (AMD EPYC), summing to 26 s.", "r²SCAN relaxation, 3 runs (9 atoms): from 8 s (100 k-points, 4 steps) to 25 s (480 k-points, 6 steps) on 16 vCPUs (AMD EPYC), summing to 53 s.", "r²SCAN single point with band energies (9 atoms, 240 k-points, bands at 346 k-points): 21 s on 16 vCPUs (AMD EPYC).", "Together these used 30 vCPU-minutes."]}}